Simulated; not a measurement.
{"formula": "NaLa2OsO6", "space_group": "P2_1/c", "property": "surface energy and band edges", "of": {"face": "(1 1 -3)", "termination": "O, with 2 O at 0.43 Å beneath it as cut"}, "method": {"name": "r²SCAN on a slab, with HSE06 for the band edges that are marked so", "program": "dft", "known_error": "Magnets with a gap are untested, and on ten faces of other crystals ionisation energies were on average 0.8 eV too low in r²SCAN and 0.4 eV off in HSE06, and up to 1.7 and 1.1 too low."}, "notes": ["The slab was started in the crystal's magnetic order, and no other was tried at the face.", "The band edges are the crystal's own, and leave out the face's states in the gap.", "The moments are sizes, for each element's outermost atoms, however deep those lie. Each is within a sphere whose radius is about 0.4 of its atom's shortest bond, so a change in that bond at the face changes the value by that alone.", "The cut isn't flat, but goes round some atoms.", "The cut breaks 12.7 La–O (2.39 to 2.90 Å), 6.4 Na–O (2.27 to 2.33 Å) and 2.1 Os–O (1.97 Å) bonds per nm², for the two new faces together.", "The slab's atoms weren't shaken in DFT, so any distortion that orders the orbitals at the face may have been missed. In our tests with a U on six faces whose ions have a choice of orbitals, shaking lowered two surface energies, by 12 and 23%.", "The slab is bare and stoichiometric. A learned potential (PET-OMat) chose its cut and starting positions, from which r²SCAN relaxed it, with its middle held. A reconstruction may have been missed.", "The remaining notes are on the crystal's structure and ground state.", "With spin–orbit coupling a gap in r²SCAN is usually too narrow, so it needn't be nearer the real one than the gap without.", "The magnetic orders were compared without spin–orbit coupling, which is strong on Os, and can change which is lowest.", "r²SCAN can choose the wrong magnetic order, or give one to a crystal that really has none."], "caution": "The crystal's structure or ground state is in some doubt; see the notes after the results.", "values": {"surface_energy_J_per_m2": 1.12, "ionisation_energy_eV": 4.68, "electron_affinity_eV": 3.32, "ionisation_energy_hse06_eV": 5.55, "electron_affinity_hse06_eV": 2.96, "gap_at_face_eV": 0.78, "filled_surface_states_above_valence_top_eV": 0.46, "empty_surface_states_below_conduction_bottom_eV": 0.12, "tensile_surface_stress_averaged_over_directions_N_per_m": 0.3, "outer_atoms_move_out_from_slab_middle_A": {"O": -0.19}, "moment_within_spheres_of_topmost_atoms_μB": {"Os": 1.17}, "their_moment_within_spheres_in_the_crystal_μB": {"Os": 1.36}}, "structure": {"cell": {"a": 5.619, "b": 5.951, "c": 9.771, "beta": 124.52}, "sites": [["Na", "2a", 0, 0, 0], ["La", "4e", 0.2311, 0.0641, 0.7476], ["Os", "2d", 0.5, 0, 0.5], ["O", "4e", 0.1638, 0.176, 0.4511], ["O", "4e", 0.269, 0.7215, 0.4383], ["O", "4e", 0.3765, 0.0425, 0.269]], "relaxed_in": "r²SCAN", "starting_structure": "a measured one from the Crystallography Open Database", "slab": {"atoms": 120, "thickness_A": 17.1, "surface_cell": {"a": 8.19, "b": 11.52, "gamma": 92.1}}}, "ground_state": {"method": "r²SCAN", "program": "dft", "energy_above_hull_meV_per_atom": 0, "magnetic_order": "antiferromagnetic"}, "notes_on_the_results": {"notes": ["The values leave out spin–orbit coupling, which takes the crystal's gap from 1.36 to 1.22 eV, and can move both band edges.", "The remaining notes are on the crystal's structure and ground state.", "The ground state's band edges weren't searched for again with spin–orbit coupling, so its gap with that may be too wide.", "Without a U, the gap in r²SCAN of a compound with moments on an open d shell can be several times too narrow."]}, "run_times": {"this_property": ["The learned potential PET-OMat, first guess at the structure, which DFT may not use (40 atoms): 10 s on 4 vCPUs (AMD EPYC).", "The learned potential PET-OMat, screening and relaxations of candidate slabs, 5 runs: from 1.9 min (at most 96 atoms, 1 face) to 14 min (at most 200 atoms, 8 faces) on 16 vCPUs, summing to 27 min.", "r²SCAN relaxation in a fixed cell, 8 runs (spin-polarised, cell with vacuum): from 91 s (80 atoms, 4 k-points, 6 steps) to 3.2 min (120 atoms, 6 k-points, 7 steps) on 16 vCPUs, summing to 18 min.", "r²SCAN single point, 19 runs (spin-polarised): from 13 s (40 atoms, 30 k-points) to 6.1 min (120 atoms, 9 k-points, cell with vacuum) on 16 vCPUs, summing to 36 min.", "r²SCAN single point (120 atoms, 49 k-points, spin-polarised, cell with vacuum): 5.4 min on 32 vCPUs (AMD EPYC).", "r²SCAN single point with band energies, 5 runs (spin-polarised): from 11 s (40 atoms, 16 k-points, bands at 1 k-point) to 7.8 min (120 atoms, 12 k-points, bands at 17 k-points, cell with vacuum) on 16 vCPUs (AMD EPYC), summing to 24 min.", "HSE06 single point with band energies (40 atoms, 16 k-points, bands at 1 k-point, spin-polarised): 50 s on 32 vCPUs (Intel Xeon).", "HSE06 single point, 4 runs (80 atoms, 4 k-points, spin-polarised, cell with vacuum): 4.2 to 9.8 min each on 16 vCPUs, summing to 24 min.", "Together these used 38 vCPU-hours.", "These runs were for 6 cuts of its faces together."]}}